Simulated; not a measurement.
{"formula": "Ba7H12F2", "space_group": "P-6", "property": "effective masses", "method": {"name": "r²SCAN without spin–orbit coupling or phonons, as the bare bands' conductivity masses, averaged over each edge's carriers at 300 K", "program": "The DFT code and BoltzTraP2 26.3.1", "known_error": "We have no test on bands as narrow as its holes', whose masses depend strongly on the functional, and whose real carriers often hop as small polarons, while in our tests the electrons' masses of 12 semiconductors were 8% off HSE06's."}, "notes": ["A carrier's mass is the harmonic mean over directions.", "The distance to the next band is the least at one k-point, among the states within 0.1 eV of the edge.", "Coordinates of k are in the reciprocal axes of the conventional cell.", "The remaining notes are on the crystal's structure and ground state.", "The gap in r²SCAN is typically 20 to 30% too narrow, by our tests."], "values": {"electron_mass_mₑ": 1.4, "electron_masses_by_direction_mₑ": {"in the ab plane": 2.4, "along c": 0.77}, "electron_density_of_states_mass_mₑ": 5.0, "effective_density_of_conduction_states_at_300_K_per_cm3": 2.8e+20, "conduction_bottom_at": "near k = (0.5, 0, 0.36)", "distance_to_the_next_conduction_band_eV": 0.06, "hole_mass_mₑ": 3.5, "hole_masses_by_direction_mₑ": {"in the ab plane": 7.8, "along c": 1.7}, "hole_density_of_states_mass_mₑ": 5.0, "effective_density_of_valence_states_at_300_K_per_cm3": 2.8e+20, "valence_top_at": "K", "distance_to_the_next_valence_band_eV": 0.0}, "structure": {"cell": {"a": 10.507, "c": 3.999}, "sites": [["Ba", "1a", 0, 0, 0], ["Ba", "3j", 0.4261, 0.1313, 0], ["Ba", "3k", 0.1396, 0.7181, 0.5], ["H", "3j", 0.1096, 0.2807, 0], ["H", "3j", 0.4241, 0.3769, 0], ["H", "3k", 0.039, 0.4352, 0.5], ["H", "3k", 0.224, 0.1266, 0.5], ["F", "1c", "1/3", "2/3", 0], ["F", "1f", "2/3", "1/3", 0.5]], "relaxed_in": "r²SCAN", "starting_structure": "a calculated one from the Alexandria database"}, "ground_state": {"method": "r²SCAN", "program": "dft", "energy_above_hull_meV_per_atom": 55, "magnetic_order": "none"}, "run_times": {"this_property": ["r²SCAN single point with band energies, 5 runs (21 atoms, 54 k-points): from 12 s (bands at 24 k-points) to 72 s (bands at 320 k-points) on 16 vCPUs, summing to 2.4 min.", "BoltzTraP2, band interpolation and Boltzmann transport (21 atoms, 10 bands, 400 irreducible k-points): 5 s on 4 vCPUs (Intel Xeon).", "Together these used 39 vCPU-minutes."]}}